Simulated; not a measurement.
{"material": "amorphous Ge₁₆Ag₁₂Te₇₂", "family": "selector and phase-change alloys", "design": {"base": "Te", "second": "Ag", "second_percent": 12, "third": "Ge", "third_percent": 16, "fourth": null, "fourth_percent": 0}, "nominal_atomic_percent": {"Ag": 12.0, "Ge": 16.0, "Te": 72.0}, "method": "The learned potential PET-MAD-S 1.6 cooled 6 melts of about 100 atoms (starting temperature 900 to 1000 K) at 7.1 to 7.9 K/ps, under 1 GPa and with its pressure corrected to DFT's, to 45% of their starting temperature, and then to 300 K in a few ps. r²SCAN+rVV10 then relaxed each glass's atoms and volume at 0 K. The melts were cooled under a load, which was chosen to bring six trial glasses near their measured densities. So fast a quench leaves more disorder than a real glass has, and the composition may really crystallise or unmix. VASP then calculated the cells in r²SCAN+rVV10 at one k-point, without spin. A cell counts as relaxed if no force is over 0.15 eV/Å. A learned potential proposes how the ions follow a strain or a field, and directions in which it slides are pinned. That can leave one cell's modulus a fifth too high. The moduli are Voigt's averages, an upper bound. Neighbours are counted within 0.4 Å of the sum of their covalent radii but not across four-membered rings, and their means are over the atoms. The mean bond length averages each kind of bond's median. The formation energy is from the elements' crystals and molecules, whose runs had their own cutoff and k-meshes, with no correction. The electrons' responses are plain r²SCAN's. The spectrum is of independent electrons on a finer mesh, with the empty bands raised by HSE06's shift. Tauc's line is fitted where α is 100,000 to 400,000 per cm. The index is at 1550 nm, from that spectrum alone. The index leaves out the defects' absorption, below the Tauc gap or under 0.25 eV in r²SCAN. A nearly gapless cell's index can be a fifth from the others'.", "check_against_measurements": {"summary": "Against measurements on chalcogenide films and glasses, this method's mean error, and its root-mean-square error in a change, were: density 3% low and 4% (32 cases, and 1 with no value); Young's modulus 14% low and 20% (32 cases); index 7% high and 11% (18 cases); dielectric constant κ 4% high and 24% (8 cases, and 2 with no value); Tauc gap 22% low and 29% (27 cases). Over amorphous materials of all sorts, they were 1% high and 2% for 50 bond lengths, and 1% high and 13% for 53 coordination numbers. Between like materials the Tauc gap did no better than predicting no change. There were too few cases to judge dielectric constant κ. No formation energy or thermal conductivity was compared.", "properties": {"density": {"bar": "met", "least_change_taken_as_resolved": "10%"}, "Young's modulus": {"bar": "missed, with an error in a change of 20%, against a bar of 13% and 44% for predicting no change", "least_change_taken_as_resolved": "22%"}, "refractive index": {"bar": "missed, with an error in a change of 11%, against a bar of 3.5% and 22% for predicting no change", "least_change_taken_as_resolved": "13%"}, "mean bond length": {"bar": "missed, with an error in a change of 2.7% among films, against a bar of 2% and 22% for predicting no change", "least_change_taken_as_resolved": "4%"}, "mean coordination number": {"bar": "missed, with an error in a change of 13% (15% among films), against a bar of 10% and 69% for predicting no change", "least_change_taken_as_resolved": "17%"}}, "failed": {"Tauc gap, between like materials": "an error in a change of 29%, against a bar of 9% and 24% for predicting no change"}}, "density_g_per_cm3": {"mean": 6.019, "standard_error": 0.019, "cells": 6}, "youngs_modulus_gpa": {"mean": 26.894, "standard_error": 0.86, "cells": 5}, "refractive_index": {"mean": 4.72, "standard_error": 0.059, "cells": 4}, "mean_coordination": {"mean": 3.16, "standard_error": 0.017, "cells": 6}, "mean_bond_length_angstrom": {"mean": 2.793, "standard_error": 0.004, "cells": 6}, "formation_energy_ev_per_atom": {"mean": 0.062, "standard_error": 0.002, "cells": 6}, "reuss_lower_bound_on_youngs_modulus_gpa": 25.414, "neighbours": {"Ag": {"Ag": {"number": 0.333, "median_distance_angstrom": 2.98}, "Ge": {"number": 0.097, "median_distance_angstrom": 2.59}, "Te": {"number": 4.042, "median_distance_angstrom": 2.846}}, "Ge": {"Ag": {"number": 0.073, "median_distance_angstrom": 2.59}, "Ge": {"number": 0.104, "median_distance_angstrom": 2.554}, "Te": {"number": 3.521, "median_distance_angstrom": 2.668}}, "Te": {"Ag": {"number": 0.674, "median_distance_angstrom": 2.846}, "Ge": {"number": 0.782, "median_distance_angstrom": 2.668}, "Te": {"number": 1.366, "median_distance_angstrom": 2.886}}}, "notes_on_the_results": {"remarks": ["Cell 1 gave no response to a field. Its gap in r²SCAN is under 0.25 eV, which is too narrow for a finite field.", "Cell 2 gave no response to a field. Its gap in r²SCAN is under 0.25 eV, which is too narrow for a finite field.", "Cell 3 gave no response to a field. Its gap in r²SCAN is under 0.25 eV, which is too narrow for a finite field.", "Cell 3 gave no elastic constants. The learned potential, which proposes the ions' moves, kept sliding into other minima.", "Cell 4 gave no response to a field. Its gap in r²SCAN is under 0.25 eV, which is too narrow for a finite field.", "HSE06's highest filled and lowest empty levels at Γ, which may be a defect's, lie 0.39, 0.34, 0.37, 0.22 eV apart in the cells. It puts the six levels on each side of the gap 0.24 eV further apart, on average, than r²SCAN does.", "No Tauc gap is given, since the fitted line ends below the cells' lowest transitions.", "The cells' own indices are 4.807, 4.644, 4.842, 4.594, and those cells' mean density is 6.016 g/cm³.", "These cells' mean spectrum absorbs at the index's wavelength (α is about 100,000 cm⁻¹), so that figure is the real part."]}, "run_times": ["melt and quench on the learned potential PET-MAD-S 1.6 (with VASP's single points, to correct its pressure), 6 runs (100 atoms): 4,481 to 6,094 s each on 4 vCPUs (AMD EPYC).", "r²SCAN+rVV10 relaxation in VASP, 6 runs (100 atoms): 717 to 4,067 s each on 16 vCPUs (AMD EPYC, Intel Xeon).", "a step, with no result, 4 runs: 78 to 155 s each on 16 vCPUs (AMD EPYC, Intel Xeon).", "r²SCAN+rVV10 elastic constants in VASP, 5 runs (100 atoms): 783 to 2,029 s each on 16 vCPUs (AMD EPYC, Intel Xeon).", "HSE06 levels in VASP, 4 runs (100 atoms): 336 to 352 s each on 16 vCPUs (AMD EPYC).", "r²SCAN optical spectrum in VASP, 4 runs (100 atoms): 745 to 1,123 s each on 16 vCPUs (AMD EPYC).", "r²SCAN+rVV10 elastic constants in VASP, with no result: 200 s on 16 vCPUs (Intel Xeon)."]}